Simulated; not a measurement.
{"material": "Ba(110) on B-ended ZrB₂(0001) (aluminium diboride structure)", "family": "metal films on borides", "design": {"metal": "Ba(110)", "substrate": "ZrB2(0001):B"}, "interface": "Ba(110) on B-ended ZrB₂(0001) (aluminium diboride structure)", "metal_structure": "bcc", "model": "A clean film on a clean face, at 0 K. It is strained to a common cell with at least six of its atoms to a layer, and never to a smaller one or a multiple of that, even where the two lattices match, so it usually meets the face at many different sites. The work of adhesion is the work to part them, or twice the metal's surface energy if that is less. The contact angle follows from it by the Young–Dupré equation.", "method": "r²SCAN+rVV10 with PAW at 450 eV, in the DFT code. The learned potential PET-MAD searched for the face's reconstruction and the film's placing, and DFT relaxed the lowest that it found, with the ceramic's lower half held and the film's outer layers rigid. There is no dipole correction. Each material's crystal and surface energy, and an insulator's band edges, were calculated once beforehand, and aren't among this design's timed runs.", "check_against_measurements": {"summary": "The work of adhesion was compared with published wetting, mostly read at second hand (Samsonov 1973, Passerone 2006 and 2007, and others). Nearly all is of liquid drops, whose works were divided by 0.78, the median ratio of the liquids' measured tensions to the calculated surface energies. On 18 pairs, changes were 1.21 J/m² off, against 1.36 for predicting none. All 18 were calculated to wet fully, though 13 were measured at over 90°, perhaps on oxidised faces. Each value is then twice the metal's surface energy, whatever the substrate. With one disputed pair, Cu on TiB₂, the method is no better than predicting no change. The height is unchecked. Those pairs are all on TiB₂, ZrB₂ and HfB₂, so the other borides are unchecked, as are films of Sb, Bi and compounds.", "properties": {"work of adhesion": {"bar": "missed, with an error in a change of 1.21 J/m² where at most 0.45 was allowed, and 55% of signs right where 80% were needed", "least_change_taken_as_resolved": "1.3 J/m²"}}}, "work_of_adhesion_J_per_m2": 0.8, "work_to_part_J_per_m2": 3.21, "work_to_part_before_sides_relax_J_per_m2": 3.43, "work_to_part_by_PET_MAD_J_per_m2": 2.5, "given_back_as_sides_relax_J_per_m2": {"film": 0.13, "ceramic": 0.09}, "contact_angle_degrees": 0, "metal_surface_energy_J_per_m2": 0.4, "ceramic_surface_energy_mean_of_both_faces_J_per_m2": 4.35, "first_layer_above_highest_ceramic_atom_angstrom": 2.32, "first_layer_to_nearest_ceramic_atom": {"Ba–B": {"least_angstrom": 2.7, "mean_angstrom": 2.77, "film_atoms": 6, "film_atoms_near_the_least": 6, "near_means_within_angstrom": 0.35}, "Ba–Zr": {"least_angstrom": 4.1, "mean_angstrom": 4.23, "film_atoms": 6, "film_atoms_near_the_least": 6, "near_means_within_angstrom": 0.35}}, "in_the_top_angstrom_of_a_cell_of_the_bare_face": "2 B", "area_angstrom2": 104.0, "film_principal_strains": [0.0082, -0.0307], "angle_as_laid_between_film_shortest_in_plane_bond_and_face_shortest_repeat_degrees": 0.0, "k_mesh": [3, 2, 1], "structure_relaxed_by_PET_MAD": {"cell_angstrom": [[7.91, 2.74, 0.0], [-6.328, 10.96, 0.0], [0.0, 0.0, 33.068]], "elements": ["B", "B", "B", "B", "B", "B", "B", "B", "B", "B", "B", "B", "B", "B", "B", "B", "B", "B", "B", "B", "B", "B", "B", "B", "Zr", "Zr", "Zr", "Zr", "Zr", "Zr", "Zr", "Zr", "Zr", "Zr", "Zr", "Zr", "B", "B", "B", "B", "B", "B", "B", "B", "B", "B", "B", "B", "B", "B", "B", "B", "B", "B", "B", "B", "B", "B", "B", "B", "Zr", "Zr", "Zr", "Zr", "Zr", "Zr", "Zr", "Zr", "Zr", "Zr", "Zr", "Zr", "B", "B", "B", "B", "B", "B", "B", "B", "B", "B", "B", "B", "B", "B", "B", "B", "B", "B", "B", "B", "B", "B", "B", "B", "Zr", "Zr", "Zr", "Zr", "Zr", "Zr", "Zr", "Zr", "Zr", "Zr", "Zr", "Zr", "Ba", "Ba", "Ba", "Ba", "Ba", "Ba", "Ba", "Ba", "Ba", "Ba", "Ba", "Ba", "Ba", "Ba", "Ba", "Ba", "Ba", "Ba", "Ba", "Ba", "Ba", "Ba", "Ba", "Ba"], "positions_angstrom": [[3.194, 9.154, 14.136], [-3.175, 9.116, 14.153], [4.726, 6.417, 14.187], [-1.604, 6.414, 14.227], [0.007, 9.15, 14.288], [6.311, 3.639, 14.284], [-0.014, 3.658, 14.39], [1.603, 6.417, 14.312], [1.598, 11.847, 14.184], [1.588, 0.879, 14.336], [3.184, 3.665, 14.236], [-1.572, 11.867, 14.275], [-3.161, 7.318, 14.281], [-1.557, 10.057, 14.122], [-1.601, 4.577, 14.284], [0.012, 7.349, 14.263], [1.578, 10.067, 14.199], [-0.017, 1.807, 14.399], [1.588, 4.588, 14.325], [3.179, 7.308, 14.219], [-4.728, 10.027, 14.274], [3.191, 1.804, 14.238], [4.726, 4.551, 14.19], [-0.02, 12.768, 14.19], [-4.741, 8.222, 12.489], [-3.167, 10.962, 12.526], [-3.151, 5.483, 12.504], [-1.573, 8.221, 12.515], [0.005, 10.967, 12.49], [-1.576, 2.74, 12.563], [0.003, 5.482, 12.573], [1.589, 8.223, 12.527], [-6.328, 10.965, 12.555], [1.574, 2.738, 12.592], [3.154, 5.478, 12.52], [4.742, 2.738, 12.514], [3.165, 9.131, 10.72], [-3.158, 9.139, 10.723], [4.751, 6.39, 10.735], [-1.571, 6.392, 10.732], [0.004, 9.132, 10.728], [6.331, 3.658, 10.741], [0.003, 3.654, 10.753], [1.579, 6.393, 10.74], [1.583, 11.882, 10.725], [1.58, 0.92, 10.744], [3.158, 3.651, 10.741], [-1.585, 11.876, 10.731], [-3.158, 7.307, 10.727], [-1.583, 10.047, 10.72], [-1.574, 4.563, 10.742], [0.004, 7.302, 10.734], [1.586, 10.045, 10.722], [0.002, 1.829, 10.751], [1.577, 4.561, 10.748], [3.166, 7.306, 10.731], [-4.747, 10.053, 10.733], [3.156, 1.829, 10.739], [4.748, 4.569, 10.738], [0.004, 12.793, 10.729], [-4.746, 8.22, 8.962], [-3.164, 10.96, 8.962], [-3.164, 5.48, 8.962], [-1.582, 8.22, 8.962], [0.0, 10.96, 8.962], [-1.582, 2.74, 8.962], [0.0, 5.48, 8.962], [1.582, 8.22, 8.962], [0.0, 0.0, 8.962], [1.582, 2.74, 8.962], [3.164, 5.48, 8.962], [4.746, 2.74, 8.962], [3.164, 9.134, 7.189], [-3.164, 9.134, 7.189], [4.746, 6.394, 7.189], [-1.582, 6.394, 7.189], [0.0, 9.134, 7.189], [6.328, 3.654, 7.189], [0.0, 3.654, 7.189], [1.582, 6.394, 7.189], [1.582, 11.874, 7.189], [1.582, 0.914, 7.189], [3.164, 3.654, 7.189], [-1.582, 11.874, 7.189], [-3.165, 7.307, 7.189], [-1.583, 10.047, 7.189], [-1.583, 4.566, 7.189], [-0.001, 7.307, 7.189], [1.581, 10.047, 7.189], [-0.001, 1.826, 7.189], [1.581, 4.566, 7.189], [3.163, 7.307, 7.189], [-4.747, 10.047, 7.189], [3.163, 1.826, 7.189], [4.745, 4.566, 7.189], [-0.001, 12.787, 7.189], [3.164, 10.96, 5.5], [-3.164, 10.96, 5.5], [4.746, 8.22, 5.5], [-1.582, 8.22, 5.5], [-0.0, 10.96, 5.5], [6.328, 5.48, 5.5], [-0.0, 5.48, 5.5], [1.582, 8.22, 5.5], [7.91, 2.74, 5.5], [1.582, 2.74, 5.5], [3.164, 5.48, 5.5], [4.746, 2.74, 5.5], [2.221, 8.661, 16.579], [7.677, 8.55, 16.615], [1.275, 13.129, 16.621], [5.618, 12.555, 16.666], [-0.81, 16.431, 16.652], [3.624, 16.438, 16.644], [5.303, 9.212, 20.364], [2.54, 5.888, 20.432], [3.317, 12.94, 20.615], [0.423, 9.587, 20.498], [1.184, 16.511, 20.562], [-1.608, 13.242, 20.397], [2.912, 9.407, 24.026], [7.922, 8.95, 24.026], [0.803, 13.06, 24.026], [5.813, 12.604, 24.026], [-1.306, 16.714, 24.026], [3.703, 16.257, 24.026], [5.417, 9.179, 27.568], [2.517, 5.982, 27.568], [3.308, 12.832, 27.568], [0.408, 9.635, 27.568], [1.198, 16.486, 27.568], [-1.702, 13.289, 27.568]]}, "structure_relaxed_by_DFT": {"cell_angstrom": [[7.91, 2.74, 0.0], [-6.328, 10.96, 0.0], [0.0, 0.0, 33.068]], "elements": ["B", "B", "B", "B", "B", "B", "B", "B", "B", "B", "B", "B", "B", "B", "B", "B", "B", "B", "B", "B", "B", "B", "B", "B", "Zr", "Zr", "Zr", "Zr", "Zr", "Zr", "Zr", "Zr", "Zr", "Zr", "Zr", "Zr", "B", "B", "B", "B", "B", "B", "B", "B", "B", "B", "B", "B", "B", "B", "B", "B", "B", "B", "B", "B", "B", "B", "B", "B", "Zr", "Zr", "Zr", "Zr", "Zr", "Zr", "Zr", "Zr", "Zr", "Zr", "Zr", "Zr", "B", "B", "B", "B", "B", "B", "B", "B", "B", "B", "B", "B", "B", "B", "B", "B", "B", "B", "B", "B", "B", "B", "B", "B", "Zr", "Zr", "Zr", "Zr", "Zr", "Zr", "Zr", "Zr", "Zr", "Zr", "Zr", "Zr", "Ba", "Ba", "Ba", "Ba", "Ba", "Ba", "Ba", "Ba", "Ba", "Ba", "Ba", "Ba", "Ba", "Ba", "Ba", "Ba", "Ba", "Ba", "Ba", "Ba", "Ba", "Ba", "Ba", "Ba"], "positions_angstrom": [[3.187, 9.15, 14.108], [-3.181, 9.123, 14.13], [4.731, 6.42, 14.145], [-1.607, 6.408, 14.246], [0.004, 9.153, 14.264], [6.312, 3.643, 14.244], [-0.011, 3.648, 14.342], [1.604, 6.415, 14.287], [1.592, 11.854, 14.171], [1.578, 0.885, 14.284], [3.184, 3.663, 14.228], [-1.58, 11.868, 14.25], [-3.171, 7.316, 14.248], [-1.566, 10.061, 14.106], [-1.599, 4.574, 14.261], [0.007, 7.343, 14.265], [1.573, 10.066, 14.182], [-0.015, 1.812, 14.343], [1.591, 4.578, 14.302], [3.181, 7.308, 14.217], [-4.736, 10.033, 14.256], [3.19, 1.809, 14.206], [4.734, 4.545, 14.148], [-0.023, 12.777, 14.16], [-4.746, 8.222, 12.488], [-3.172, 10.963, 12.518], [-3.152, 5.486, 12.498], [-1.575, 8.219, 12.525], [0.002, 10.966, 12.493], [-1.572, 2.743, 12.546], [0.004, 5.479, 12.567], [1.582, 8.22, 12.528], [-6.328, 10.965, 12.537], [1.573, 2.742, 12.572], [3.154, 5.48, 12.517], [4.74, 2.737, 12.499], [3.164, 9.131, 10.725], [-3.16, 9.137, 10.729], [4.75, 6.392, 10.739], [-1.573, 6.392, 10.739], [-0.0, 9.131, 10.739], [6.329, 3.658, 10.742], [0.003, 3.655, 10.753], [1.578, 6.391, 10.746], [1.58, 11.879, 10.73], [1.578, 0.919, 10.742], [3.157, 3.653, 10.746], [-1.586, 11.874, 10.737], [-3.16, 7.308, 10.736], [-1.584, 10.045, 10.727], [-1.575, 4.566, 10.746], [0.002, 7.303, 10.74], [1.584, 10.045, 10.731], [0.002, 1.83, 10.75], [1.577, 4.564, 10.749], [3.164, 7.306, 10.74], [-4.748, 10.053, 10.738], [3.154, 1.83, 10.738], [4.747, 4.57, 10.741], [0.002, 12.793, 10.732], [-4.746, 8.22, 8.962], [-3.164, 10.96, 8.962], [-3.164, 5.48, 8.962], [-1.582, 8.22, 8.962], [0.0, 10.96, 8.962], [-1.582, 2.74, 8.962], [0.0, 5.48, 8.962], [1.582, 8.22, 8.962], [0.0, 0.0, 8.962], [1.582, 2.74, 8.962], [3.164, 5.48, 8.962], [4.746, 2.74, 8.962], [3.164, 9.134, 7.189], [-3.164, 9.134, 7.189], [4.746, 6.394, 7.189], [-1.582, 6.394, 7.189], [0.0, 9.134, 7.189], [6.328, 3.654, 7.189], [0.0, 3.654, 7.189], [1.582, 6.394, 7.189], [1.582, 11.874, 7.189], [1.582, 0.914, 7.189], [3.164, 3.654, 7.189], [-1.582, 11.874, 7.189], [-3.165, 7.307, 7.189], [-1.583, 10.047, 7.189], [-1.583, 4.566, 7.189], [-0.001, 7.307, 7.189], [1.581, 10.047, 7.189], [-0.001, 1.826, 7.189], [1.581, 4.566, 7.189], [3.163, 7.307, 7.189], [-4.747, 10.047, 7.189], [3.163, 1.826, 7.189], [4.745, 4.566, 7.189], [-0.001, 12.787, 7.189], [3.164, 10.96, 5.5], [-3.164, 10.96, 5.5], [4.746, 8.22, 5.5], [-1.582, 8.22, 5.5], [-0.0, 10.96, 5.5], [6.328, 5.48, 5.5], [-0.0, 5.48, 5.5], [1.582, 8.22, 5.5], [7.91, 2.74, 5.5], [1.582, 2.74, 5.5], [3.164, 5.48, 5.5], [4.746, 2.74, 5.5], [2.378, 8.821, 16.66], [7.772, 8.485, 16.653], [1.184, 13.099, 16.652], [5.672, 12.34, 16.688], [-1.074, 16.448, 16.672], [3.634, 16.306, 16.666], [5.368, 9.13, 20.57], [2.49, 5.942, 20.609], [3.293, 12.79, 20.656], [0.376, 9.594, 20.645], [1.191, 16.435, 20.675], [-1.69, 13.251, 20.584], [2.903, 9.406, 24.161], [7.912, 8.949, 24.161], [0.793, 13.059, 24.161], [5.803, 12.602, 24.161], [-1.316, 16.712, 24.161], [3.694, 16.256, 24.161], [5.407, 9.177, 27.703], [2.507, 5.98, 27.703], [3.298, 12.83, 27.703], [0.398, 9.634, 27.703], [1.189, 16.484, 27.703], [-1.711, 13.287, 27.703]]}, "work_of_adhesion_is_capped": "The calculated work to part is larger than the metal's own work of cohesion, so the work of adhesion is the latter. The work to part is the interface's, and a margin of under about 0.1 J/m² doesn't settle which would break first.", "run_times": ["search of a film's placings with PET-MAD (132 atoms): 99 s on 16 vCPUs (AMD EPYC).", "r²SCAN+rVV10 relaxation of a slab, 5 runs (24 to 132 atoms): 23 to 269 s each on 16 vCPUs (AMD EPYC, Intel Xeon)."]}